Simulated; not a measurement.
{"step": "SiH3CH3* → SiH2CH3* + H*", "face": "HfSi(210)", "about": "Part of a network of reactions for the thermal atomic layer deposition of HfSi on itself. The slab was cut from the crystal at rev-vdW-DF2's lattice (a = 6.878, b = 3.778, c = 5.234 Å), and is 6.0 Å thick, with its lowest 42% of atoms held and Si outermost. In rev-vdW-DF2 it had the lowest surface energy of 39 endings of 9 low-index faces that aren't polar, each in its smallest cell, at chemical potentials midway between those of the film's equilibria with its two neighbouring solids. In rev-vdW-DF2's tests of this slab with Cl, CO and an adatom, a finer k-mesh than the energies' moved an energy of adsorption by up to 0.004 eV (0.2%), a wider cell (where the site was the same) by 0.009 eV (0.5%), and more held layers by 0.07 eV (4.1%), where the percentages are of those energies' mean size.", "method": "Plane-wave PAW DFT in our DFT code. rev-vdW-DF2 made the structures and vibrations, from starts that learned potentials proposed, and r²SCAN+rVV10, optB88-vdW and RPBE are single points on those structures. optB88-vdW is close kin to rev-vdW-DF2, so their agreement shows little, and RPBE has no dispersion, so it binds large fragments too weakly. A star marks what is adsorbed. Each fragment is alone in its cell on a clean face, where a film that grows is crowded and rough. Energies are electronic, with no zero-point energy unless they say so. The slab is Hf24Si24, with its lowest 20 atoms held, in a cell of 1.07 nm² by 22.5 Å, with a dipole correction. Its k-mesh is 2×2 shifted for structures and 3×3 for energies, which are extrapolated from a Gaussian smearing of 0.2 eV. Each energy had a search for lower electronic states. rev-vdW-DF2's also tested for a magnet, and the other methods have spin only where it found one. Wavenumbers are with the slab held still, so by the reduced mass the stretch of a bond to one of its atoms is too low, by up to about half where that atom is much the lighter. Reactants and products are each at their lowest found, and apart, from runs that aren't among those timed here. For a metal complex that any cycle doses, a whole silane, H2, O2, O3 and N2O, that is only among the forms in which it lands from the gas. Free molecules and solids were relaxed in rev-vdW-DF2 too, in cells and meshes of their own, and each method has one cutoff for them and the slab. Atoms count as bonded within 1.22 times the sum of their covalent radii plus 0.1 Å, and hollows of different stacking aren't told apart.", "search": "The learned potential PET-MAD began 18 scans and 40 guesses with the bonds half made, and refined the lowest, which it also tried at 24 other places. Another learned potential climbed from 32 copies of the lowest tops. DFT tried 3 of the lowest paths, and a lower one may exist. Moves between sites and conformers are taken to be faster than the step. One calculator jumped between all these structures, which is the likely cause of any warning on its trajectory's energy.", "known_errors": ["Against 15 barriers of small molecules on Ru, Rh, Ir and NiAl, derived from measurements (three are those of functionals that match molecular beams, one of them RPBE), the mean absolute error was 0.41 eV (46% of the mean size) in rev-vdW-DF2, 0.50 (55%) in r²SCAN+rVV10, 0.35 (39%) in optB88-vdW and 0.16 (18%) in RPBE. On average rev-vdW-DF2 put the 7 from the gas 0.56 eV (77%) too low, the 5 splittings on the surface 0.29 eV (31%) too low and the 3 recombinations 0.28 eV (22%) too high. In rev-vdW-DF2, 29 differences between them of over 0.2 eV (0.87 on average) were 58% off, and 86% had the right sign. So rev-vdW-DF2 missed our pass mark (0.2 eV and 25%, with differences under 50% off and 85% right in sign). RPBE met it. Trends between faces are barely tested. No measured case had a halogen, a precursor or a large ligand, or was on Mo or a silicide.", "A random 162 steps were searched again on PET-MAD alone, about three times as hard and from another seed. In rev-vdW-DF2 its top was over 0.1 eV lower (about 14% of a typical barrier) in 24, and that much higher in 11. Only 10 of the lower ones were converged saddles that lead to the products, and those were at most 0.5 eV lower.", "As a test of the program alone, VASP made r²SCAN+rVV10 single points on the same structures for 1099 steps of smaller fragments without spin. Its barriers differed from our DFT code's by a mean 0.004 eV (0.6% of their mean size), and by at most 0.03."], "outcome": "The top is a saddle that was converged on DFT's forces, with a negative curvature along its mode. DFT relaxations from its two sides gave the structures before and after it. Those could stop at 0.05 eV/Å, so either may be a shelf and no true minimum.", "top_above_the_reactants_eV": {"rev-vdW-DF2": 0.19, "r²SCAN+rVV10": 0.21, "optB88-vdW": 0.21, "RPBE": 0.2, "range": "0.02 eV, 10% of their mean size (0.02 eV without RPBE)"}, "top_above_the_free_molecule_eV": {"rev-vdW-DF2": -1.07, "r²SCAN+rVV10": -1.14, "optB88-vdW": -0.99, "RPBE": -0.29, "range": "0.85 eV, 97% of their mean size (0.15 eV without RPBE)", "signs": "agree"}, "reaction_energy_eV": {"rev-vdW-DF2": -0.11, "r²SCAN+rVV10": -0.12, "optB88-vdW": -0.04, "RPBE": -0.06, "range": "0.08 eV, of values near zero (0.08 eV without RPBE)", "signs": "agree"}, "rates": {"about": "By transition-state theory, at kT/h over the highest in free energy of the top and the two sides, with no tunnelling, diffusion or count of equivalent paths. Where two fragments meet, a constant is per site, and is to be multiplied by both coverages. The adsorbate's atoms vibrate harmonically on a rigid slab, with imaginary modes and those under 50 cm⁻¹ raised to that, which understates the entropy of what is loosely bound.", "°C": [200, 300, 400], "forward": {"rev-vdW-DF2_zero_point_change_to_the_top_eV": -0.07, "rev-vdW-DF2_prefactor_over_the_top_at_300_°C_per_s": "8.2e+12", "log10_rate_constant_per_s": {"rev-vdW-DF2": [11.6, 11.9, 12.1], "r²SCAN+rVV10": [11.4, 11.7, 11.9], "optB88-vdW": [11.4, 11.7, 11.9], "RPBE": [11.5, 11.8, 12.0], "range": [0.2, 0.2, 0.2], "range_without_RPBE": [0.2, 0.2, 0.2]}}, "backward": {"rev-vdW-DF2_zero_point_change_to_the_top_eV": -0.03, "rev-vdW-DF2_prefactor_over_the_top_at_300_°C_per_s": "1.1e+13", "log10_rate_constant_per_s": {"rev-vdW-DF2": [10.2, 10.7, 11.1], "r²SCAN+rVV10": [9.7, 10.4, 10.8], "optB88-vdW": [10.7, 11.2, 11.5], "RPBE": [10.6, 11.0, 11.4], "range": [1.0, 0.8, 0.7], "range_without_RPBE": [1.0, 0.8, 0.7]}}, "from_the_gas": {"about": "Of an ideal gas that is trapped at every collision, and then either leaves or takes this step, on 15 sites a nm².", "collisions_per_site_and_s_at_10_Pa": [12000.0, 11000.0, 10000.0], "log10_chance_per_collision": {"rev-vdW-DF2": [0.0, 0.0, 0.0], "r²SCAN+rVV10": [0.0, 0.0, 0.0], "optB88-vdW": [0.0, 0.0, 0.0], "RPBE": [-0.5, -1.0, -1.3], "range": [0.5, 1.0, 1.3], "range_without_RPBE": [0.0, 0.0, 0.0]}}}, "in_rev-vdW-DF2": {"apart": {"SiH3CH3*": "Si to 2 Hf; H to 1 Hf (×2)", "SiH2CH3*": "Si to 2 Hf and 1 Si; H to 1 Hf (×2)", "H*": "H to 2 Hf"}, "along_the_path": {"before": {"eV_against_the_top_on_the_structures_mesh": -0.16, "parting_Si5–H6_Å": 1.63, "bonded": "Si to 2 Hf; H to 1 Hf (×2)"}, "top": {"eV_against_the_top_on_the_structures_mesh": 0.0, "parting_Si5–H6_Å": 1.87, "bonded": "Si to 2 Hf; H to 1 Hf (×2)"}, "after": {"eV_against_the_top_on_the_structures_mesh": -0.03, "parting_Si5–H6_Å": 2.35, "bonded": "Si to 2 Hf; H to 2 Hf; H to 1 Hf"}}, "at_the_top": {"bonds_to_the_slab_Å": {"Si5–Hf(s)": [2.79, 2.81], "H6–Hf(s)": [1.97], "H7–Hf(s)": [2.02]}, "own_bonds_Å": {"C1–H2": 1.1, "C1–H3": 1.1, "C1–H4": 1.1, "C1–Si5": 1.89, "Si5–H6": 1.87, "Si5–H7": 1.64, "Si5–H8": 1.5}, "bader_charge_e": -0.73, "bader_charges_e": {"C1": -0.7, "H2": 0.01, "H3": 0.02, "H4": 0.01, "Si5": 1.75, "H6": -0.51, "H7": -0.65, "H8": -0.66}, "work_function_eV": {"clean": 4.4, "with_it": 4.38}, "d_band_centre_of_the_bonded_atoms_when_clean_eV": 1.42, "largest_move_of_a_slab_atom_Å": 0.17, "wavenumbers_cm-1": "358i 77 106 130 165 197 247 486 650 672 734 748 812 868 1223 1260 1344 1398 1403 1431 2081 2939 3013 3026", "structure_Å": "C1 0.00 0.00 3.07; H2 0.44 0.97 2.81; H3 -0.63 0.13 3.96; H4 0.82 -0.69 3.33; Si5 -1.01 -0.74 1.65; H6 0.12 -1.99 0.83; H7 -2.30 0.27 1.63; H8 -1.71 -1.94 2.23; Hf(s) 0.39 -0.87 -0.76; Hf(s) -2.52 0.52 -0.36"}}, "run_times": ["a search for a fragment's poses with the learned potential PET-MAD (56 atoms): 193 s on 16 vCPUs (Intel Xeon).", "a search for a step's saddles with the learned potential PET-MAD (56 atoms): 544 s on 16 vCPUs (AMD EPYC).", "rev-vdW-DF2 search for a saddle and its ends in our DFT code, with the learned potential PET-MAD choosing the steps (56 atoms): 1,244 s on 16 vCPUs (Intel Xeon).", "rev-vdW-DF2 relaxation of a slab in our DFT code (48 atoms): 69 s on 16 vCPUs (Intel Xeon).", "rev-vdW-DF2 single point on a slab in our DFT code, with a search for lower electronic states, 3 runs (48 to 56 atoms): 25 to 248 s each on 16 vCPUs (AMD EPYC, Intel Xeon).", "r²SCAN+rVV10 single point on a slab in our DFT code, with a search for lower electronic states, 2 runs (48 to 56 atoms): 90 to 192 s each on 16 vCPUs (AMD EPYC, Intel Xeon).", "optB88-vdW single point on a slab in our DFT code, with a search for lower electronic states, 2 runs (48 to 56 atoms): 50 to 52 s each on 16 vCPUs (AMD EPYC, Intel Xeon).", "RPBE single point on a slab in our DFT code, with a search for lower electronic states, 2 runs (48 to 56 atoms): 24 to 33 s each on 16 vCPUs (AMD EPYC, Intel Xeon).", "searches for saddles and their ends with a learned potential, and not DFT (56 atoms): 27 s on one shared H100.", "rev-vdW-DF2 force constants of an adsorbate by finite differences in our DFT code, 2 runs (56 atoms): 261 to 280 s each on 16 vCPUs (AMD EPYC)."]}